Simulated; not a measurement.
{"material": "amorphous SiO₂/largely crystalline HfO₂ with an oxide layer of W, at 10.9×10¹⁴ cations/cm²", "family": "thinner and thicker dipole layers between amorphous silica and largely crystalline hafnia", "design": {"dopant": "W", "codopant": null, "share": 50, "cations": 12}, "added_cations_1e14_per_cm2": {"W": 10.88}, "method": "Learned potentials made this structure. NEP89 quenched the two films, and PET-MAD relaxed them, and then, with every mass set to 25 u, melted the middle of the stack at 5000 K, held it at 3200 K for 4.5 ps, cooled it to 1400 K in 9 ps and then to 100 K, and relaxed it. r²SCAN at 500 eV (PAW, Γ point, dipole correction) then relaxed it for up to 12 steps, towards 0.12 eV/Å. Atoms tagged 0 stayed where the potentials put them, and those tagged 2 moved as one body. The undoped stacks' and crystalline oxides' values were calculated beforehand in the DFT code, with the same PAW files. A threshold shift is the vacuum step of a blank, which is the same stack with a layer of HfO₂, less this stack's. Each film's order is measured by the strongest Bragg peak of its outermost 12 cations, which is 1 in a perfect crystal. With only that many atoms, even a glass has a sizeable peak by chance. They are mostly atoms that are held during the melt, so either film can be less ordered nearer the layer. A cell counts only if a chain of bonds to oxygen joins the silica to the hafnia. By our own rule, a bond is within 1.25 times the sum of two covalent radii, or 3.1 Å for Ag, Cd, Hg, Tl, Pb, Bi and Po. This test wasn't applied to the blank's cells, or to those of the check against measurements. The blank's layer has as many cations as this one. What HSE06 adds to the blank is taken from a blank with eight.", "check_against_measurements": "At this dose the method failed its check. With La, Al and Y, mean shifts from the blank were 0.37 V off, where predicting no shift gives 0.29, though the three came out in the measured order. From the stack with no layer, which wasn't the check's zero, they were 0.20 V off. The measured values were interpolated or scaled from other doses, and the other elements and quantities are unchecked at this one. No measured shift was compared for W.", "limits": "There is no silicon channel, gate metal or fixed charge, and the layer was put at the interface by hand. The potentials have no explicit long-range electrostatics. PET-MAD's energies favour large dipoles more than r²SCAN's do, so it probably exaggerates differences between layers. The slab's free faces can set its gap. The melt's height is fixed by an assumed volume for each oxide, which the added thickness mostly repeats.", "zero_of_the_shifts": "The blank only adds HfO₂ to HfO₂, which should shift nothing, yet its vacuum step lies 0.41 ± 0.05 V from that of the stack with no layer, for an unknown cause. So the zero of these shifts is unsure by about that much, and those from the blank were mostly more negative than the measured ones. This layer's mean shift is negative from the blank and positive from the stack with no layer, so the calculation doesn't show which way it moves a threshold.", "threshold_shift_of_all_cells_V": {"mean": -0.392, "standard_error": 0.086, "cells": 108, "mean_from_the_stack_with_no_layer": 0.01}, "r2SCAN": {"vacuum_step_hafnia_less_silica_eV": -0.495, "slab_gap_eV": 2.522, "highest_filled_state_shares": {"Si": 0.0, "O": 0.95, "Hf": 0.05, "W": 0.0}, "lowest_empty_state_shares": {"Si": 0.03, "O": 0.38, "Hf": 0.0, "W": 0.59}, "threshold_shift_V": -0.958, "largest_force_left_eV_per_angstrom": 0.098, "dopants": {"W": {"effective_coordination_number": 4.67, "oxygen_bond_angstrom": 1.846, "share_of_its_oxygens_on_Si": 0.18, "share_of_its_oxygens_on_Hf": 0.47}}, "strongest_Bragg_peak_of_the_outermost": {"Hf": 1.0, "Si": 0.68}, "fewest_bonds_to_cut_to_part_the_films": 6, "Si_O_Si_bridges": 43, "oxygens_on_one_Si": 10, "O_O_bonds": 0}, "structure_from_the_learned_potentials": {"cell_angstrom": [10.5, 10.5, 33.0], "elements": "Si O Si O O O O O O Si O O Si O O O Si O O O Si O O O Si O O O O O Si O Si Si Si Si Si Si O O O O O Si Si O O O Si O O Si O Si Si O O Si O Si O O O O Si O O O O O Si O O O O Hf O O O O Hf O O Hf O Hf Hf O O O O O Hf O Hf O Hf O Hf Hf Hf O Hf O Hf O Hf O Hf O O Hf O O Hf O Hf O O O O O O Hf Hf Hf Hf O O O O Hf O O O O O O O O O Hf O O O O O O O O O W O O O O O O O O O O W O O O O W O W O W O O W W O W W O O O O O W O O O W O O W", "tags": "110101100111101110000000111110101111000111001001001010011001101110010001122221121222121211112112111212122211222112112211121112211222222211112212111111111111111111111111111111111111111111111111", "positions_angstrom": [[6.17, 4.908, 10.998], [6.075, 8.631, 16.27], [9.562, 9.841, 6.63], [0.766, 6.504, 10.145], [8.583, 8.67, 6.022], [5.242, 4.657, 12.32], [10.098, 6.243, 12.431], [3.155, 3.699, 8.185], [9.185, 4.072, 5.925], [1.006, 5.88, 13.155], [2.555, 8.288, 10.376], [0.246, 0.632, 11.062], [7.299, 7.46, 9.803], [2.905, 9.26, 7.918], [4.734, 9.446, 10.006], [5.884, 3.662, 9.971], [3.18, 9.506, 9.524], [1.441, 1.63, 7.621], [7.373, 2.01, 6.104], [2.531, 6.176, 7.635], [7.741, 3.559, 6.556], [5.068, 5.57, 7.915], [2.299, 7.861, 5.694], [6.284, 1.317, 8.376], [1.609, 1.444, 10.819], [1.37, 2.774, 9.916], [6.2, 6.315, 10.202], [5.433, 3.268, 14.485], [2.121, 2.003, 12.255], [8.574, 0.166, 7.647], [7.423, 1.251, 11.838], [7.752, 3.458, 8.212], [5.706, 9.443, 11.309], [6.881, 2.586, 9.253], [4.282, 2.429, 15.238], [1.643, 2.787, 13.593], [7.122, 0.737, 7.12], [2.515, 6.272, 6.017], [0.587, 4.054, 7.64], [2.637, 0.44, 10.065], [2.883, 2.846, 14.6], [5.227, 8.647, 12.672], [2.121, 0.061, 5.716], [1.067, 1.28, 6.052], [10.003, 10.084, 12.04], [4.037, 5.784, 5.54], [10.129, 0.573, 5.717], [3.354, 5.711, 10.007], [3.575, 5.255, 8.469], [0.416, 9.106, 7.142], [7.565, 4.778, 11.916], [7.108, 8.424, 6.721], [8.715, 6.775, 10.131], [5.492, 5.781, 6.354], [1.964, 9.177, 6.592], [7.789, 1.968, 10.438], [5.999, 0.485, 11.737], [1.657, 3.068, 8.357], [7.347, 8.009, 8.28], [10.01, 7.053, 11.018], [10.089, 8.632, 11.356], [6.373, 9.893, 6.561], [7.82, 4.522, 14.877], [2.252, 6.456, 12.282], [2.281, 6.736, 10.679], [0.985, 2.749, 5.343], [1.237, 5.369, 5.469], [8.51, 0.154, 12.206], [6.233, 7.219, 6.088], [6.572, 4.59, 6.028], [0.334, 4.105, 6.04], [7.054, 8.721, 10.778], [5.231, 6.316, 21.88], [2.337, 8.13, 25.837], [0.574, 3.197, 27.652], [4.086, 7.016, 26.124], [5.832, 5.61, 25.638], [0.497, 6.67, 23.987], [7.095, 4.524, 22.446], [7.59, 0.39, 27.589], [5.544, 0.334, 23.431], [4.082, 3.201, 27.65], [0.581, 0.388, 27.595], [4.08, 1.766, 26.125], [3.778, 4.276, 23.443], [0.586, 7.014, 26.13], [9.719, 0.148, 23.576], [7.578, 3.199, 27.648], [6.325, 6.714, 19.779], [5.88, 1.956, 22.201], [7.493, 6.787, 24.019], [0.804, 1.665, 24.016], [9.329, 4.349, 27.225], [8.914, 9.037, 22.594], [2.354, 6.061, 23.401], [2.325, 0.353, 25.64], [9.185, 7.145, 23.121], [7.321, 2.426, 12.979], [4.1, 10.192, 19.787], [2.328, 4.348, 27.225], [2.289, 9.834, 23.745], [5.83, 2.881, 25.83], [5.585, 5.22, 23.56], [4.079, 5.64, 27.591], [0.576, 1.763, 26.123], [4.093, 8.449, 27.652], [8.069, 4.751, 17.033], [7.468, 0.513, 20.587], [5.831, 4.35, 27.219], [7.586, 8.449, 27.65], [5.837, 8.133, 25.828], [4.995, 3.227, 18.545], [0.519, 9.383, 24.44], [9.329, 5.609, 25.644], [2.338, 2.666, 23.104], [3.739, 4.889, 18.792], [9.339, 9.602, 27.221], [9.34, 8.131, 25.837], [3.826, 1.494, 23.943], [4.28, 9.373, 24.126], [0.669, 4.416, 19.315], [0.591, 8.446, 27.657], [3.921, 10.239, 21.81], [4.516, 8.199, 22.411], [7.746, 8.953, 20.601], [7.582, 1.765, 26.119], [5.839, 9.598, 27.22], [9.468, 1.512, 21.988], [7.714, 3.191, 20.453], [5.834, 0.356, 25.638], [7.577, 5.642, 27.597], [7.586, 7.016, 26.124], [4.083, 0.39, 27.594], [2.327, 2.877, 25.84], [9.335, 0.356, 25.634], [2.322, 5.605, 25.642], [2.468, 8.008, 22.812], [4.585, 7.184, 18.274], [2.843, 5.656, 21.109], [9.921, 3.859, 16.946], [0.58, 5.638, 27.602], [2.338, 9.599, 27.226], [7.642, 1.067, 23.694], [9.328, 2.884, 25.832], [1.779, 2.01, 21.369], [1.88, 10.306, 15.564], [3.773, 9.887, 17.619], [5.982, 6.279, 14.23], [7.983, 8.258, 18.666], [4.23, 6.762, 24.05], [3.949, 8.437, 14.979], [4.348, 6.132, 19.984], [6.285, 9.241, 22.221], [0.931, 10.264, 22.21], [0.434, 2.006, 14.333], [7.559, 8.476, 14.053], [5.664, 4.533, 20.178], [8.326, 5.178, 19.1], [4.479, 0.782, 15.031], [1.956, 10.374, 19.623], [9.743, 9.873, 20.209], [10.01, 9.164, 15.91], [7.631, 1.888, 21.655], [9.474, 6.433, 16.644], [4.664, 1.533, 19.464], [4.385, 2.674, 16.773], [1.456, 7.602, 17.239], [0.595, 5.066, 20.985], [2.106, 2.824, 17.762], [0.605, 0.511, 20.571], [1.01, 6.668, 14.589], [7.431, 5.245, 20.652], [6.777, 3.473, 17.691], [0.122, 10.052, 13.531], [10.221, 0.472, 15.187], [6.749, 4.104, 13.506], [3.897, 7.97, 20.446], [6.306, 7.846, 17.961], [5.942, 8.015, 14.338], [8.157, 6.918, 21.329], [1.249, 4.412, 22.656], [0.049, 1.269, 16.889], [6.842, 6.323, 17.123], [9.401, 4.739, 21.451], [0.423, 2.771, 17.981], [10.337, 1.916, 19.496], [8.574, 0.823, 15.055], [1.133, 4.292, 13.327], [0.231, 7.494, 16.063], [0.412, 6.79, 21.145], [5.909, 9.297, 19.337], [3.545, 9.928, 15.877]]}, "structure_after_r2SCAN": {"cell_angstrom": [10.5, 10.5, 33.0], "elements": "Si O Si O O O O O O Si O O Si O O O Si O O O Si O O O Si O O O O O Si O Si Si Si Si Si Si O O O O O Si Si O O O Si O O Si O Si Si O O Si O Si O O O O Si O O O O O Si O O O O Hf O O O O Hf O O Hf O Hf Hf O O O O O Hf O Hf O Hf O Hf Hf Hf O Hf O Hf O Hf O Hf O O Hf O O Hf O Hf O O O O O O Hf Hf Hf Hf O O O O Hf O O O O O O O O O Hf O O O O O O O O O W O O O O O O O O O O W O O O O W O W O W O O W W O W W O O O O O W O O O W O O W", "tags": "110101100111101110000000111110101111000111001001001010011001101110010001122221121222121211112112111212122211222112112211121112211222222211112212111111111111111111111111111111111111111111111111", "positions_angstrom": [[6.108, 4.881, 10.937], [6.234, 8.396, 16.047], [9.562, 9.841, 6.63], [0.778, 6.472, 10.107], [8.583, 8.67, 6.022], [5.167, 4.602, 12.223], [10.094, 6.249, 12.398], [3.155, 3.699, 8.185], [9.185, 4.072, 5.925], [0.98, 5.796, 13.118], [2.557, 8.273, 10.387], [0.27, 0.58, 10.978], [7.314, 7.413, 9.78], [2.905, 9.26, 7.918], [4.764, 9.372, 9.927], [5.825, 3.648, 9.893], [3.195, 9.477, 9.519], [1.441, 1.63, 7.621], [7.373, 2.01, 6.104], [2.531, 6.176, 7.635], [7.741, 3.559, 6.556], [5.068, 5.57, 7.915], [2.299, 7.861, 5.694], [6.284, 1.317, 8.376], [1.63, 1.409, 10.795], [1.385, 2.752, 9.91], [6.176, 6.31, 10.179], [5.37, 3.348, 14.471], [2.125, 1.941, 12.24], [8.574, 0.166, 7.647], [7.404, 1.23, 11.798], [7.752, 3.458, 8.212], [5.738, 9.386, 11.229], [6.866, 2.588, 9.24], [4.255, 2.345, 15.068], [1.586, 2.714, 13.562], [7.122, 0.737, 7.12], [2.515, 6.272, 6.017], [0.587, 4.054, 7.64], [2.689, 0.422, 10.058], [2.828, 2.861, 14.566], [5.252, 8.555, 12.554], [2.121, 0.061, 5.716], [1.067, 1.28, 6.052], [9.993, 10.031, 11.93], [4.037, 5.784, 5.54], [10.129, 0.573, 5.717], [3.367, 5.709, 10.001], [3.575, 5.255, 8.469], [0.416, 9.106, 7.142], [7.512, 4.717, 11.832], [7.108, 8.424, 6.721], [8.709, 6.672, 10.078], [5.492, 5.781, 6.354], [1.964, 9.177, 6.592], [7.777, 1.993, 10.424], [6.005, 0.428, 11.65], [1.657, 3.068, 8.357], [7.347, 8.009, 8.28], [10.001, 7.008, 10.958], [10.026, 8.604, 11.192], [6.373, 9.893, 6.561], [7.899, 4.388, 14.729], [2.232, 6.384, 12.262], [2.279, 6.716, 10.676], [0.985, 2.749, 5.343], [1.237, 5.369, 5.469], [8.532, 0.169, 12.138], [6.233, 7.219, 6.088], [6.572, 4.59, 6.028], [0.334, 4.105, 6.04], [7.11, 8.692, 10.733], [5.477, 5.918, 21.622], [2.452, 7.662, 25.559], [0.689, 2.728, 27.374], [4.201, 6.548, 25.846], [5.947, 5.142, 25.36], [0.622, 6.233, 23.727], [7.219, 4.046, 22.21], [7.705, -0.078, 27.311], [5.655, -0.056, 23.172], [4.197, 2.732, 27.373], [0.696, -0.081, 27.317], [4.195, 1.297, 25.848], [3.894, 3.855, 23.15], [0.701, 6.545, 25.853], [9.82, -0.195, 23.292], [7.693, 2.731, 27.37], [6.388, 6.387, 19.508], [5.974, 1.58, 21.961], [7.665, 6.398, 23.74], [0.931, 1.222, 23.738], [9.444, 3.881, 26.947], [9.0, 8.73, 22.276], [2.466, 5.66, 23.13], [2.44, -0.115, 25.362], [9.345, 6.87, 22.891], [7.211, 2.373, 12.944], [4.182, 9.856, 19.551], [2.443, 3.88, 26.948], [2.385, 9.403, 23.444], [5.945, 2.413, 25.552], [5.686, 4.766, 23.3], [4.194, 5.172, 27.314], [0.691, 1.295, 25.845], [4.208, 7.98, 27.374], [8.109, 4.474, 16.865], [7.574, 0.208, 20.359], [5.946, 3.882, 26.942], [7.701, 7.981, 27.372], [5.952, 7.665, 25.551], [5.103, 2.871, 18.345], [0.585, 8.921, 24.075], [9.444, 5.141, 25.367], [2.466, 2.259, 22.845], [3.857, 4.583, 18.464], [9.454, 9.133, 26.943], [9.455, 7.663, 25.559], [3.931, 1.077, 23.678], [4.393, 8.959, 23.847], [0.767, 4.173, 19.052], [0.706, 7.978, 27.38], [4.025, 9.848, 21.563], [4.666, 7.784, 22.163], [7.864, 8.656, 20.369], [7.696, 1.297, 25.841], [5.954, 9.13, 26.943], [9.561, 1.197, 21.738], [7.767, 2.851, 20.155], [5.949, -0.112, 25.36], [7.692, 5.174, 27.32], [7.701, 6.548, 25.847], [4.198, -0.078, 27.316], [2.442, 2.409, 25.562], [9.45, -0.112, 25.356], [2.438, 5.137, 25.364], [2.599, 7.593, 22.542], [4.653, 6.915, 18.021], [2.987, 5.304, 20.863], [9.971, 3.608, 16.726], [0.695, 5.17, 27.324], [2.453, 9.13, 26.948], [7.754, 0.726, 23.465], [9.443, 2.415, 25.554], [1.957, 1.61, 21.11], [1.917, 10.154, 15.412], [3.965, 9.786, 17.32], [6.091, 6.135, 14.044], [8.068, 7.915, 18.446], [4.354, 6.325, 23.761], [4.049, 8.389, 14.781], [4.428, 5.791, 19.7], [6.398, 8.874, 21.966], [1.024, 9.89, 21.904], [0.411, 1.857, 14.27], [7.638, 8.342, 13.766], [5.715, 4.191, 19.937], [8.364, 4.876, 18.909], [4.451, 0.748, 14.605], [2.051, 10.021, 19.313], [9.835, 9.582, 19.899], [10.073, 8.948, 15.812], [7.73, 1.599, 21.421], [9.504, 6.207, 16.603], [4.756, 1.195, 19.28], [4.421, 2.239, 16.619], [1.46, 7.372, 17.298], [0.655, 4.719, 20.765], [2.134, 2.584, 17.432], [0.723, 0.171, 20.286], [1.048, 6.515, 14.582], [7.467, 4.922, 20.456], [6.842, 3.143, 17.443], [0.142, 9.893, 13.4], [10.231, 0.262, 15.075], [6.704, 4.093, 13.438], [4.008, 7.602, 20.219], [6.388, 7.55, 17.753], [6.054, 7.884, 14.173], [8.248, 6.563, 21.107], [1.362, 4.007, 22.371], [0.028, 1.002, 16.784], [6.864, 6.026, 16.881], [9.485, 4.337, 21.174], [0.481, 2.554, 17.784], [10.499, 1.669, 19.327], [8.578, 0.576, 14.929], [1.026, 4.197, 13.241], [0.272, 7.282, 16.083], [0.475, 6.44, 20.995], [6.001, 8.991, 19.107], [3.623, 9.903, 15.604]]}, "notes_on_the_results": {"note": "This is one small cell. Its step scatters from cell to cell by 0.6 to 1.2 V, depending on the layer, so only the mean of many is a prediction. A state's shares are as the DFT code divides it among the atoms, and another division would give other shares. In 25 of the 108 cells in the mean, cutting 3 bonds or fewer would part the two films. The other 83 have a mean shift of −0.36 ± 0.10 V."}, "run_times": ["melt and quench of 2 cells with the learned potential PET-MAD, 64 runs (192 atoms): 2,823 to 6,207 s each on 4 vCPUs (AMD EPYC, Intel Xeon).", "r²SCAN relaxation, 128 runs (192 atoms): 179 to 1,510 s each on 16 vCPUs (AMD EPYC, Intel Xeon).", "HSE06 single point, 4 runs (192 atoms): 663 to 1,367 s each on 16 vCPUs (AMD EPYC, Intel Xeon)."]}